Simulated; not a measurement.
{"formula": "CrRhGa2", "space_group": "Fm-3m", "property": "magnetocrystalline anisotropy and orbital moments", "method": {"name": "r²SCAN with spin–orbit coupling, by second variation with a local stand-in for r²SCAN's exchange–correlation kernel in the spins' response", "program": "dft", "known_error": "We haven't tested its orbital moments against measurements."}, "notes": ["Orbital moments are means over a site's atoms, within atomic spheres, in second variation, and positive where parallel to the atom's spin.", "The finest k-mesh has 729 points, with 44 empty bands and a smearing of 0.1 eV.", "The remaining notes are on the crystal's structure and ground state.", "r²SCAN puts the magnetic metals Cr, Fe and Co too low in energy beside many of their compounds, so one that has been made can seem unstable, most of all where that element is among its competing phases.", "r²SCAN can give a metal moments that are too large, or that the real one lacks, and can choose the wrong order."], "values": {"anisotropy_constant_MJ_per_m3": null, "spin_magnetisation_T": 0.71, "orbital_moments_μB": {"spins along a": {"Cr": -0.009, "Rh": -0.003}}}, "structure": {"cell": {"a": 6.066}, "sites": [["Cr", "4a", 0, 0, 0], ["Rh", "4b", 0.5, 0.5, 0.5], ["Ga", "8c", 0.25, 0.25, 0.25]], "relaxed_in": "r²SCAN", "starting_structure": "a calculated one from the Alexandria database"}, "ground_state": {"method": "r²SCAN", "program": "dft", "energy_above_hull_meV_per_atom": 37, "magnetic_order": "ferromagnetic"}, "notes_on_the_results": {"notes": ["Spin–orbit coupling is added to the collinear state by second variation. In r²SCAN the spin moments within atomic spheres are Cr 3.25, Rh 0.05, Ga −0.05 μB.", "The crystal and its order are cubic, so to second order in the coupling no direction is favoured. The fourth-order constant that is left isn't calculated. In a metal it is usually some hundredths of a MJ/m³, but can be much more where an atom has a large orbital moment."]}, "run_times": {"this_property": ["r²SCAN single point with force-theorem magnetic anisotropy (4 atoms, 9×9×9 k-mesh, spin-polarised): 16 s on 4 vCPUs (Intel Xeon)."]}}